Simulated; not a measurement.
{"material": "amorphous SiO₂/largely crystalline HfO₂ with an oxide layer of 75% Sr and 25% Mg", "family": "dipole layers between amorphous silica and largely crystalline hafnia", "design": {"dopant": "Mg", "codopant": "Sr", "share": 75}, "added_cations_1e14_per_cm2": {"Mg": 1.81, "Sr": 5.44}, "method": "Learned potentials made this structure. NEP89 quenched the two films, and PET-MAD relaxed them, and then, with every mass set to 25 u, melted the middle of the stack at 5000 K, held it at 3200 K for 4.5 ps, cooled it to 1400 K in 9 ps and then to 100 K, and relaxed it. r²SCAN at 500 eV (PAW, Γ point, dipole correction) then relaxed it for up to 12 steps, towards 0.12 eV/Å. Atoms tagged 0 stayed where the potentials put them, and those tagged 2 moved as one body. The undoped stacks' and crystalline oxides' values were calculated beforehand in the DFT code, with the same PAW files. A threshold shift is the vacuum step of a blank, which is the same stack with a layer of HfO₂, less this stack's.", "check_against_measurements": "This method missed its check: for six elements, differences between mean shifts were 0.32 V off, where 0.25 was allowed and predicting no change gives 0.44. That supports a large change's direction, and not its size. The other quantities are unchecked. Measured with Sr alone, in other stacks: the most negative of five caps of unknown dose (Kirsch et al., Applied Physics Letters, 2008), whose shifts were 0.25 to 0.6 V in size (Sivasubramani et al., VLSI Symposium 2007).", "limits": "There is no silicon channel, gate metal or fixed charge, and the layer was put at the interface by hand. The potentials have no explicit long-range electrostatics. PET-MAD's energies favour large dipoles more than r²SCAN's do, so it probably exaggerates differences between layers. The slab's free faces can set its gap. The melt's height is fixed by an assumed volume for each oxide, which the added thickness mostly repeats.", "note": "This is one small glass. Its step scatters from glass to glass by 0.6 to 1.2 V, depending on the layer, so only the mean of many is a prediction. A state's shares are as the DFT code divides it among the atoms, and another division would give other shares.", "zero_of_the_shifts": "The blank only adds HfO₂ to HfO₂, which should shift nothing, yet its vacuum step lies 0.26 ± 0.05 V from that of the stack with no layer, for an unknown cause. So the zero of these shifts is unsure by about that much, and those from the blank were mostly more negative than the measured ones.", "threshold_shift_of_all_cells_V": {"mean": -1.016, "standard_error": 0.078, "cells": 127, "mean_from_the_stack_with_no_layer": -0.744}, "r2SCAN": {"vacuum_step_hafnia_less_silica_eV": -0.816, "slab_gap_eV": 4.029, "highest_filled_state_shares": {"O": 0.94, "Si": 0.01, "Hf": 0.03, "Sr": 0.02, "Mg": 0.0}, "lowest_empty_state_shares": {"O": 0.42, "Si": 0.0, "Hf": 0.58, "Sr": 0.0, "Mg": 0.0}, "threshold_shift_V": -0.1, "largest_force_left_eV_per_angstrom": 0.811, "dopants": {"Mg": {"effective_coordination_number": 3.84, "oxygen_bond_angstrom": 2.001, "share_of_its_oxygens_on_Si": 0.88, "share_of_its_oxygens_on_Hf": 0.25}, "Sr": {"effective_coordination_number": 5.19, "oxygen_bond_angstrom": 2.529, "share_of_its_oxygens_on_Si": 0.55, "share_of_its_oxygens_on_Hf": 0.61}}, "Si_O_Si_bridges": 40, "oxygens_on_one_Si": 16, "O_O_bonds": 0}, "structure_from_the_learned_potentials": {"cell_angstrom": [10.5, 10.5, 29.0], "elements": "O O O O O O O O O O Si O O Si O Si O Si Si Si O O Si O Si Si O O O O O O O O O Si Si Si Si O O O O Si Si Si Si O O O O O O Si O Si Si Si O Si Si O O O Si O O O O O O O O O Hf O O Hf O O O O Hf Hf O Hf Hf O O O O O O O Hf Hf Hf O O O Hf O O O O Hf O O O O O Hf Hf O O O O Hf O O O Hf Hf O O Hf Hf O O O Hf O Hf O O Hf Hf O Hf O Hf O O O Sr Mg Sr O O O Sr O O Sr Sr O O Sr O Mg", "tags": "1111110101100110011011001100011111101000000011001010110101000101010000002122121222221111211211111221122111122212122222112121221122222111112122111111111111111111", "positions_angstrom": [[4.432, 4.265, 12.486], [3.231, 0.257, 11.958], [9.145, 9.742, 10.661], [10.268, 2.226, 11.03], [1.774, 8.444, 11.937], [5.13, 8.154, 15.513], [4.453, 9.65, 6.81], [1.15, 0.051, 10.444], [8.537, 1.467, 6.362], [10.488, 4.714, 10.606], [1.773, 10.025, 11.853], [7.376, 3.233, 5.048], [0.946, 4.693, 7.05], [6.551, 3.471, 15.835], [5.661, 0.129, 10.648], [6.876, 3.673, 8.972], [5.668, 2.308, 6.574], [4.831, 0.054, 12.08], [0.818, 3.262, 10.46], [7.638, 4.477, 6.09], [7.743, 4.564, 10.095], [6.965, 2.125, 9.565], [7.037, 1.801, 5.834], [3.736, 7.984, 8.869], [4.541, 8.215, 17.002], [10.306, 10.238, 9.611], [4.227, 7.091, 6.462], [0.634, 2.072, 6.642], [2.06, 8.692, 6.944], [8.694, 0.355, 13.698], [7.085, 4.996, 16.208], [3.726, 5.532, 10.125], [9.77, 8.509, 12.928], [5.03, 9.08, 12.77], [2.224, 3.517, 11.255], [10.15, 5.696, 7.074], [9.173, 5.474, 10.091], [1.544, 3.213, 7.38], [5.978, 0.838, 9.221], [6.539, 0.26, 5.457], [0.088, 8.867, 8.776], [5.784, 6.479, 8.439], [7.687, 3.846, 7.588], [4.573, 2.698, 7.699], [5.989, 7.826, 12.307], [4.621, 6.787, 9.591], [0.469, 8.68, 7.194], [9.09, 5.178, 5.949], [5.403, 7.301, 10.9], [5.279, 3.87, 8.614], [6.172, 6.744, 13.454], [10.352, 9.984, 6.418], [5.483, 1.13, 13.084], [8.854, 8.398, 11.537], [9.738, 0.863, 8.549], [3.239, 4.75, 11.52], [5.798, 6.813, 6.832], [9.991, 9.95, 13.836], [4.536, 1.378, 8.655], [9.944, 0.983, 6.948], [3.575, 8.362, 7.28], [9.073, 6.92, 10.883], [6.461, 5.6, 6.003], [10.319, 9.613, 15.389], [6.073, 9.755, 6.673], [7.305, 2.331, 16.796], [9.519, 5.755, 8.567], [6.605, 8.215, 6.521], [3.15, 3.108, 7.039], [6.627, 10.364, 8.089], [1.504, 2.949, 8.967], [10.481, 7.232, 6.677], [4.689, 1.384, 22.134], [1.265, 7.007, 18.881], [1.187, 8.105, 23.524], [1.184, 9.359, 21.941], [10.042, 5.566, 13.472], [6.436, 5.52, 22.423], [0.928, 9.823, 18.081], [1.189, 6.633, 22.136], [6.435, 4.145, 23.894], [8.183, 9.361, 21.941], [9.936, 5.522, 22.424], [4.689, 2.853, 23.525], [3.412, 8.399, 19.782], [1.284, 4.971, 19.706], [1.199, 1.362, 18.853], [9.994, 5.335, 20.337], [8.186, 6.636, 22.134], [7.079, 3.166, 14.306], [2.813, 5.073, 15.973], [1.19, 4.107, 21.944], [2.135, 3.074, 19.362], [6.116, 5.459, 20.33], [3.041, 3.572, 17.254], [8.05, 9.183, 19.854], [1.387, 8.854, 19.779], [2.938, 1.706, 23.951], [2.936, 4.146, 23.902], [10.118, 6.748, 16.523], [7.924, 1.62, 18.587], [9.932, 1.707, 23.951], [2.939, 6.957, 23.952], [6.717, 0.333, 20.145], [7.36, 8.607, 12.003], [0.863, 6.892, 13.06], [9.823, 2.097, 18.69], [6.436, 9.397, 23.899], [8.187, 1.388, 22.125], [4.687, 6.635, 22.132], [4.636, 1.604, 19.21], [9.934, 0.271, 22.424], [4.707, 10.118, 19.617], [6.435, 6.954, 23.95], [9.937, 6.956, 23.95], [4.693, 9.36, 21.939], [4.684, 4.108, 21.943], [2.936, 0.271, 22.424], [9.967, 10.108, 20.291], [5.144, 6.954, 17.815], [1.186, 1.383, 22.141], [5.119, 3.364, 19.93], [4.688, 8.105, 23.523], [7.011, 3.126, 19.482], [2.937, 9.398, 23.892], [8.187, 2.855, 23.52], [4.74, 6.811, 19.755], [6.116, 8.359, 19.919], [8.187, 4.113, 21.938], [6.441, 1.704, 23.948], [8.186, 8.105, 23.525], [9.935, 4.148, 23.895], [6.439, 0.268, 22.423], [3.089, 5.63, 20.372], [4.812, 9.713, 17.635], [1.582, 6.53, 16.79], [9.323, 8.578, 16.96], [2.087, 1.743, 17.068], [1.187, 2.856, 23.528], [2.561, 0.196, 20.125], [2.938, 5.518, 22.428], [9.932, 9.398, 23.896], [8.186, 10.17, 17.978], [0.911, 0.046, 13.212], [3.912, 6.212, 14.226], [5.174, 2.96, 13.644], [9.46, 4.601, 15.366], [7.852, 8.32, 15.794], [1.68, 7.271, 14.777], [2.926, 8.056, 16.934], [6.668, 10.364, 15.15], [2.41, 5.842, 12.393], [1.198, 4.657, 17.692], [8.073, 5.382, 18.986], [2.132, 10.085, 15.848], [8.795, 7.733, 18.758], [4.431, 4.35, 18.408], [8.189, 2.024, 12.053], [4.914, 3.213, 15.728], [6.695, 6.868, 15.372]]}, "structure_after_r2SCAN": {"cell_angstrom": [10.5, 10.5, 29.0], "elements": "O O O O O O O O O O Si O O Si O Si O Si Si Si O O Si O Si Si O O O O O O O O O Si Si Si Si O O O O Si Si Si Si O O O O O O Si O Si Si Si O Si Si O O O Si O O O O O O O O O Hf O O Hf O O O O Hf Hf O Hf Hf O O O O O O O Hf Hf Hf O O O Hf O O O O Hf O O O O O Hf Hf O O O O Hf O O O Hf Hf O O Hf Hf O O O Hf O Hf O O Hf Hf O Hf O Hf O O O Sr Mg Sr O O O Sr O O Sr Sr O O Sr O Mg", "tags": "1111110101100110011011001100011111101000000011001010110101000101010000002122121222221111211211111221122111122212122222112121221122222111112122111111111111111111", "positions_angstrom": [[4.472, 4.355, 12.261], [3.218, 0.071, 11.984], [9.298, 9.756, 10.683], [10.313, 2.082, 10.986], [1.595, 8.327, 11.719], [5.287, 8.745, 14.995], [4.453, 9.65, 6.81], [1.305, 0.053, 10.276], [8.537, 1.467, 6.362], [10.499, 4.585, 10.591], [1.766, 9.897, 11.699], [7.376, 3.233, 5.048], [0.946, 4.693, 7.05], [6.66, 3.708, 15.609], [5.662, 0.214, 10.659], [6.876, 3.673, 8.972], [5.668, 2.308, 6.574], [4.835, 0.047, 12.074], [0.856, 3.136, 10.464], [7.638, 4.477, 6.09], [7.764, 4.569, 10.094], [6.98, 2.13, 9.525], [7.037, 1.801, 5.834], [3.736, 7.984, 8.869], [4.525, 8.79, 16.381], [10.384, 10.274, 9.588], [4.227, 7.091, 6.462], [0.634, 2.072, 6.642], [2.06, 8.692, 6.944], [8.676, 0.401, 13.5], [7.206, 5.21, 16.0], [3.56, 5.424, 9.889], [9.566, 8.441, 12.901], [5.159, 9.024, 12.49], [2.259, 3.365, 11.255], [10.15, 5.696, 7.074], [9.226, 5.4, 10.075], [1.544, 3.213, 7.38], [5.978, 0.838, 9.221], [6.539, 0.26, 5.457], [0.088, 8.867, 8.776], [5.784, 6.479, 8.439], [7.687, 3.846, 7.588], [4.573, 2.698, 7.699], [6.082, 7.767, 12.057], [4.524, 6.688, 9.524], [0.469, 8.68, 7.194], [9.09, 5.178, 5.949], [5.165, 7.026, 10.952], [5.279, 3.87, 8.614], [6.35, 6.834, 13.311], [10.352, 9.984, 6.418], [5.328, 1.158, 13.128], [8.907, 8.368, 11.39], [9.738, 0.863, 8.549], [3.202, 4.687, 11.359], [5.798, 6.813, 6.832], [9.934, 9.939, 13.635], [4.536, 1.378, 8.655], [9.944, 0.983, 6.948], [3.575, 8.362, 7.28], [9.382, 6.824, 10.957], [6.461, 5.6, 6.003], [10.369, 9.782, 15.193], [6.073, 9.755, 6.673], [7.462, 2.576, 16.505], [9.519, 5.755, 8.567], [6.605, 8.215, 6.521], [3.15, 3.108, 7.039], [6.627, 10.364, 8.089], [1.504, 2.949, 8.967], [10.481, 7.232, 6.677], [4.748, 2.175, 21.558], [1.444, 7.571, 18.287], [1.246, 8.896, 22.948], [1.244, 10.15, 21.365], [10.071, 5.14, 13.434], [6.495, 6.311, 21.847], [1.061, 10.404, 17.784], [1.248, 7.424, 21.56], [6.494, 4.937, 23.318], [8.242, 10.152, 21.365], [9.996, 6.313, 21.848], [4.748, 3.644, 22.949], [3.577, 8.961, 19.142], [1.357, 5.489, 19.188], [1.121, 1.986, 18.467], [10.095, 5.977, 19.778], [8.246, 7.427, 21.558], [7.03, 3.326, 14.053], [3.234, 5.621, 15.664], [1.249, 4.899, 21.368], [2.154, 3.586, 19.034], [6.283, 6.138, 19.78], [3.321, 4.011, 16.88], [7.863, 9.707, 19.391], [1.675, 9.309, 19.288], [2.998, 2.497, 23.375], [2.996, 4.938, 23.326], [10.102, 6.95, 16.397], [8.334, 2.116, 18.359], [9.991, 2.498, 23.375], [2.998, 7.748, 23.376], [6.649, 0.973, 19.7], [7.346, 8.355, 11.285], [0.564, 6.574, 12.69], [10.007, 3.022, 17.676], [6.495, 10.188, 23.323], [8.246, 2.18, 21.549], [4.746, 7.427, 21.556], [4.655, 2.32, 18.498], [9.994, 1.062, 21.848], [4.719, 10.788, 19.024], [6.495, 7.746, 23.374], [9.996, 7.748, 23.374], [4.752, 10.151, 21.363], [4.743, 4.899, 21.367], [2.996, 1.062, 21.848], [9.856, 11.806, 19.638], [5.108, 7.485, 17.161], [1.245, 2.175, 21.565], [5.339, 3.872, 19.487], [4.748, 8.896, 22.947], [7.218, 3.659, 19.006], [2.996, 10.189, 23.316], [8.246, 3.646, 22.944], [4.768, 7.206, 19.081], [6.104, 8.901, 19.256], [8.246, 4.904, 21.362], [6.5, 2.495, 23.372], [8.245, 8.896, 22.949], [9.994, 4.94, 23.319], [6.498, 1.059, 21.847], [3.062, 6.351, 19.838], [4.756, 10.282, 17.065], [1.684, 6.908, 16.274], [9.456, 8.813, 16.771], [2.13, 2.326, 16.664], [1.246, 3.648, 22.952], [2.759, 0.789, 19.671], [2.997, 6.31, 21.852], [9.991, 10.189, 23.32], [8.236, 10.654, 17.616], [0.839, -0.01, 12.972], [3.784, 6.92, 13.663], [5.134, 3.09, 13.513], [9.771, 4.494, 15.639], [7.812, 8.473, 15.94], [1.379, 7.252, 14.32], [2.928, 8.593, 16.129], [6.834, 10.751, 15.248], [2.272, 5.756, 12.135], [1.392, 5.079, 17.179], [8.212, 5.944, 18.45], [2.104, 10.785, 15.437], [9.208, 8.404, 18.766], [4.515, 5.057, 18.176], [8.295, 2.334, 12.113], [4.999, 3.451, 15.614], [6.653, 7.104, 15.242]]}, "run_times": ["melt and quench of 2 cells with the learned potential PET-MAD, 64 runs (160 atoms): 2,063 to 6,401 s each on 4 vCPUs (AMD EPYC, Intel Xeon).", "r²SCAN relaxation, 127 runs (160 atoms): 87 to 799 s each on 16 vCPUs (AMD EPYC, Intel Xeon).", "HSE06 single point, 4 runs (160 atoms): 402 to 529 s each on 16 vCPUs (AMD EPYC)."]}